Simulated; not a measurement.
{"formula": "Na3Mg2SbS6", "space_group": "C2/m", "property": "elastic stiffness", "method": {"name": "r²SCAN, from the stresses under strains of about 1% with the atoms relaxed, at 0 K", "program": "dft", "known_error": "In our tests of r²SCAN on semiconductors and insulators without moments, the bulk modulus was typically 6% from the measured one (167 crystals), and the shear modulus 4%, mostly too high (57)."}, "notes": ["The constants are the independent ones, in Voigt's notation, with x along a and y in the plane of a and b.", "The first three moduli are a polycrystal's, as Hill's means of Reuss's and Voigt's bounds, and they give the sound speeds and the Debye temperature. The hydrostatic bulk modulus is a single crystal's, in the limit of zero pressure. The minimum conductivity is Cahill's estimate of what vibrations alone would carry in the same solid fully disordered, at high temperature, and isn't the crystal's.", "An elastically stable crystal can still have unstable vibrations.", "The values leave out spin–orbit coupling.", "The remaining notes are on the crystal's structure and ground state.", "The gap in r²SCAN is typically 20 to 30% too narrow, by our tests."], "values": {"bulk_modulus_GPa": 49.6, "shear_modulus_GPa": 33.9, "young_modulus_GPa": 82.9, "poisson_ratio": 0.22, "elastically_stable": true, "elastic_constants_GPa": {"C11": 107, "C12": 30.9, "C13": 22.7, "C22": 108, "C23": 22.3, "C33": 84.9, "C44": 29.2, "C55": 30.8, "C66": 37.9, "C15": -3.9, "C25": 4.3, "C35": 0.0, "C46": 4.7}, "density_g_per_cm3": 2.97, "hydrostatic_bulk_modulus_GPa": 49.2, "bulk_modulus_bounds_GPa": [49.2, 50.1], "shear_modulus_bounds_GPa": [33.4, 34.5], "universal_anisotropy_index": 0.17, "bulk_over_shear_modulus": 1.46, "young_moduli_along_x_y_z_GPa": [93.6, 94.7, 77.6], "linear_compressibilities_along_x_y_z_per_TPa": [5.84, 5.82, 8.69], "longitudinal_sound_speed_km_per_s": 5.65, "transverse_sound_speed_km_per_s": 3.38, "mean_sound_speed_km_per_s": 3.74, "debye_temperature_K": 409, "minimum_lattice_thermal_conductivity_W_per_m_K": 0.93}, "structure": {"cell": {"a": 6.502, "b": 11.26, "c": 6.936, "beta": 108.25}, "sites": [["Na", "2a", 0, 0, 0], ["Na", "4g", 0, 0.3343, 0], ["Mg", "4h", 0, 0.1667, 0.5], ["Sb", "2d", 0, 0.5, 0.5], ["S", "4i", 0.2497, 0, 0.7131], ["S", "8j", 0.2324, 0.339, 0.7155]], "relaxed_in": "r²SCAN", "starting_structure": "a calculated one from the Alexandria database"}, "ground_state": {"method": "r²SCAN", "program": "dft", "energy_above_hull_meV_per_atom": 0, "magnetic_order": "none"}, "run_times": {"this_property": ["r²SCAN relaxation in a fixed cell for the elastic constants, 9 runs (12 atoms, 84 k-points): from 11 s (2 steps) to 86 s (4 steps) on 4 vCPUs, summing to 5.7 min."]}}